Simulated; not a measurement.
{"formula": "Sr2Mg3Ag2", "space_group": "C2/m", "property": "optical response and colour of a metal", "method": {"name": "r²SCAN", "program": "dft", "known_error": "In our tests on 21 metals, its reflectance near 633 nm missed the measured one by 4 percentage points in the median, but by 19 to 28 in copper, TiN and AuAl₂, and in an earlier test by 38 in VN."}, "notes": ["The spectrum is that of independent particles, without local fields or spin–orbit coupling. The free electrons' damping isn't calculated, but taken as 0.1 eV. The transitions between bands are smeared by 0.1 eV, and their lifetimes, which would smooth peaks and dips, are left out.", "A reflectance is a flat surface's at normal incidence, and the colour is that of its mirror reflection in daylight. They and ε are means over polarisations. The film is free-standing and has that mean ε, and the sunlight is AM1.5G. The sphere is far smaller than the wavelength, and a value for a range is a mean over photon energy.", "r²SCAN puts the filled d bands of Ag too high, so any transitions from them begin too low, in a true metal by some tenths of an eV.", "The lowest plasmon is taken as the first energy at which ε₁ rises through zero with an ε₂ under 2, or under 5 if that zero is sharp. The strongest peak of energy loss can lie far higher. Over 8 eV ε₁ often grazes zero, so the plasmon can be many eV wide, and another zero could have counted. Its energy hasn't been tested against measurement."], "structure": {"cell": {"a": 11.534, "b": 4.585, "c": 8.123, "beta": 116.4}, "sites": [["Sr", "4i", 0.362, 0, 0.2248], ["Mg", "2a", 0, 0, 0], ["Mg", "4i", 0.1442, 0, 0.4338], ["Ag", "4i", 0.3631, 0, 0.7954]], "relaxed_in": "r²SCAN", "starting_structure": "a calculated one from the Alexandria database"}, "values": {"unscreened_plasma_energy_of_free_electrons_eV": 4.55, "least_unscreened_plasma_energy_over_polarisations_eV": 3.87, "polarisation_of_plasmon_and_onset": "in the direction in which the crystal conducts best", "lowest_plasmon_eV": 8.67, "interband_onset_eV": null, "reflectance_percent": {"450 nm": 68, "550 nm": 70, "633 nm": 71, "650 nm": 71}, "permittivity_at_633_nm": {"ε1": -12, "ε2": 11}, "interband_ε2": {"0.5 eV": 83, "0.75 eV": 61, "1 eV": 31, "1.25 eV": 18, "1.5 eV": 13, "2 eV": 10, "3 eV": 4.5, "5 eV": 2.0}, "plasmonic_quality_−ε1/ε2_at_633_nm": 1.1, "colour_CIELAB": {"L*": 87, "a*": 0, "b*": 2, "C*": 2}, "sunlight_absorbed_by_an_opaque_piece_percent": 26, "daylight_through_a_10_nm_film_percent": 39, "width_of_hyperbolic_range_eV": 0.0, "absorption_of_a_small_sphere_in_water_um2_per_um3": {"400 to 700 nm": 27, "700 to 1350 nm": 4.8}, "mean_interband_ε2_from_800_to_2500_nm": 38}, "ground_state": {"method": "r²SCAN", "program": "dft", "energy_above_hull_meV_per_atom": 5, "magnetic_order": "none"}, "notes_on_the_results": {"notes": ["The free electrons' plasma energy is 4.55 eV (5.3 along b, 4.3 nearly perpendicular to the ab plane and 3.9 at 6° from a). The plasmon is given for light polarised in the direction in which the crystal conducts best. With the transitions between bands, the lowest plasmon lies at 8.67 eV, where that polarisation's ε₁ rises through zero and ε₂, with the free electrons' part, is 0.68.", "Up to 8 eV, the mean ε₂ of the transitions between bands has a local peak of 2.5 at 5.6 eV. For light polarised in the direction in which the crystal conducts best, the ε₂ of the transitions between bands is already over 1 at 0.3 eV, the lowest energy that is looked at, so no onset is given. A clear window, in which it stays under 1 just above the plasmon, is looked for only where the plasmon lies under 5 eV.", "At 633 nm, by axis, ε is −15 + 14i at 45° from c, −15 + 8.7i along b and −6.5 + 9.8i at 18° from a. Depending on the polarisation, the reflectance runs from 61 to 79%, a contrast of 18 points.", "Between 0.5 and 5 eV, a small sphere of it in water absorbs with its most prominent peak at 3.74 eV, where its cross-section for each volume is 173 μm² per μm³ and ε is −2.9 + 1.7i for the polarisation that absorbs most. The sphere's plasmon needs ε₁ near −3.5 and a small ε₂."]}, "run_times": {"this_property": ["r²SCAN single point with independent-particle optics (7 atoms, 360 k-points, 63 empty bands, k·p interpolation between the k-points): 37 min on 4 vCPUs (AMD EPYC)."]}}